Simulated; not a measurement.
{"formula": "RbCdIn2Br5", "space_group": "I4/mcm", "property": "relaxed structure and formation energy", "method": {"name": "r²SCAN+rVV10", "program": "dft"}, "notes": ["A learned potential took the relaxation's first steps, and DFT finished it. No distortion of lower symmetry was looked for, except any that an order of spins or orbitals brings, so the crystal may be unstable against one.", "The hull is built from a list of measured and predicted phases of these elements, in the same method. Most of those were relaxed by a learned potential and then loosely by DFT, which in a few left the potential's cell as it was.", "A label such as Br1 counts that element's sites, in the structure's order.", "The formation energy is relative to bcc Rb, hcp Cd, fcc In and solid Br₂.", "Our list of phases has no other structure of this formula, so none was compared.", "The gap of a halide in r²SCAN+rVV10 is typically 25 to 35% too narrow, by our tests."], "structure": {"cell": {"a": 8.399, "c": 16.193}, "sites": [["Rb", "4a", 0, 0, 0.25], ["Cd", "4b", 0, 0.5, 0.25], ["In", "8h", 0.1487, 0.6487, 0], ["Br", "4c", 0, 0, 0], ["Br", "16l", 0.1704, 0.6704, 0.3518]], "relaxed_in": "r²SCAN+rVV10", "before_relaxation": {"source": "a calculated one from the Alexandria database", "space_group": "I4/mcm", "cell": {"a": 8.763, "c": 16.364}, "sites": [["Rb", "4a", 0, 0, 0.25], ["Cd", "4b", 0, 0.5, 0.25], ["In", "8h", 0.1591, 0.6591, 0], ["Br", "4c", 0, 0, 0], ["Br", "16l", 0.1645, 0.6645, 0.3523]]}}, "values": {"formation_energy_eV_per_atom": -1.111, "energy_above_hull_meV_per_atom": 31, "cohesive_energy_eV_per_atom": 2.76, "band_gap_eV": 1.88, "gap_is_direct": true, "least_direct_gap_eV": 1.88, "density_g_per_cm3": 4.81, "volume_Å3_per_atom": 31.73, "magnetic_order": "none", "dimensions_of_bonding": 3, "is_polar": false, "nearest_neighbours_Å": {"Cd–Br": 2.61, "In–Br": 3.2, "Rb–Br": 3.53}, "neighbours": {"Rb": "10 Br (8 at 3.53 and 2 at 4.05 Å)", "Cd": "4 Br at 2.61 Å [CdBr₄ tetrahedron, angles 102 to 113°]", "In": "8 Br (2 at 3.20, 2 at 3.22 and 4 at 3.60 Å) and 1 In at 3.53 Å", "Br1": "4 In at 3.20 Å and 2 Rb at 4.05 Å", "Br2": "1 Cd at 2.61 Å, 3 In (1 at 3.22 and 2 at 3.60 Å) and 2 Rb at 3.53 Å"}, "lowest_mixture_of_other_formulas": [{"formula": "RbCdBr3", "space_group": "Pnma", "share_of_atoms": 0.556, "formation_energy_eV_per_atom": -1.463, "structure_is_from": "the Materials Project"}, {"formula": "InBr", "space_group": "Cmcm", "share_of_atoms": 0.444, "formation_energy_eV_per_atom": -0.741, "structure_is_from": "the Materials Project"}], "energy_above_that_mixture_meV_per_atom": 31}, "notes_on_the_results": {"notes": ["Through its 4 Br, Cd shares edges with 4 In, and corners with 4 In. Through its 8 Br, In shares faces with 5 In, edges with 2 Cd, and corners with 2 Cd and 2 In. That count leaves out Rb.", "No moments survive from a start with parallel spins.", "The band gap is direct, at the zone-boundary point k = (0, 0, 1). Here k is in the reciprocal axes of the conventional cell."], "on_the_method": {"known_error": "On compounds with a large volume per atom in our tests, it missed measured formation enthalpies by 0.06 eV per atom and volumes by 1.7% on average. Its competing phases and elements may have used any of our builds. Put on one zero, their energies agreed within 0.13 meV per atom in nine of ten, but about one magnetic run in fifty ended in another state."}}, "run_times": {"relaxation_and_ground_state": ["The learned potential PET-MAD, first guess at the structure, which DFT may not use (18 atoms): 13 s on 4 vCPUs (AMD EPYC).", "r²SCAN+rVV10 single point (18 atoms, 16 k-points, spin-polarised): 22 s on 4 vCPUs (Intel Xeon).", "r²SCAN+rVV10 relaxation, 2 runs (18 atoms): 15 s (16 k-points, 7 steps) and 16 s (75 k-points, 2 steps) on 16 vCPUs (Intel Xeon).", "r²SCAN+rVV10 single point with band energies (18 atoms, 16 k-points, bands at 38 k-points): 15 s on 16 vCPUs (Intel Xeon).", "r²SCAN+rVV10 single point with band energies, 2 runs (18 atoms, 16 k-points): 23 s (bands at 6 k-points) and 30 s (bands at 11 k-points) on 4 vCPUs (Intel Xeon).", "Together these used 18 vCPU-minutes."]}}